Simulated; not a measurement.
{"formula": "Na2Co(SO4)2·4H2O", "space_group": "P2_1/c", "property": "band gap and magnetic moments under pressure", "method": {"name": "r²SCAN+U (U = 2.3 eV on Co), from cells of slightly less and more volume with the shape and atoms relaxed, at 0 K", "program": "dft", "known_error": "In our tests of r²SCAN on nine mostly stiff crystals without moments, the gap's dE/d ln V was on average 1.0 eV from the measured one and its dE/dP 7 meV per GPa, though a soft crystal's error per GPa can be many times that, and those tests say nothing of a magnet's slopes."}, "notes": ["The remaining notes are on the crystal's structure and ground state.", "In our tests on oxides, the gap in r²SCAN with a U missed measured ones by 0.5 eV on average, and was about as often too wide as too narrow.", "r²SCAN+U can choose the wrong magnetic order, or give one to a crystal that really has none."], "caution": "Some of these results are doubtful; see the notes after them.", "values": {"gap_slope_with_pressure_meV_per_GPa": -8.4, "gap_slope_with_log_volume_eV": 0.32, "least_direct_gap_slope_with_log_volume_eV": 0.3, "log_moment_slope_with_log_volume": 0.0, "hydrostatic_bulk_modulus_GPa": 38.5}, "structure": {"cell": {"a": 5.488, "b": 8.204, "c": 11.06, "beta": 99.76}, "sites": [["Na", "4e", 0.1213, 0.0737, 0.364], ["Co", "2a", 0, 0, 0], ["H", "4e", 0.2233, 0.6404, 0.3419], ["H", "4e", 0.2331, 0.0498, 0.8175], ["H", "4e", 0.2405, 0.7221, 0.0125], ["H", "4e", 0.3282, 0.6967, 0.6373], ["S", "4e", 0.3754, 0.213, 0.6368], ["O", "4e", 0.1238, 0.54, 0.3336], ["O", "4e", 0.1794, 0.715, 0.5764], ["O", "4e", 0.208, 0.0855, 0.5791], ["O", "4e", 0.3211, 0.1284, 0.0736], ["O", "4e", 0.3554, 0.2289, 0.7693], ["O", "4e", 0.3624, 0.6707, 0.8701]], "relaxed_in": "r²SCAN+U (U = 2.3 eV on Co)", "starting_structure": "a calculated one from the Materials Project"}, "ground_state": {"method": "r²SCAN+U", "program": "dft", "energy_above_hull_meV_per_atom": 0, "band_gap_eV": 3.98, "magnetic_order": "ferromagnetic", "kind_of_order_is_decided_in_this_method": false}, "notes_on_the_results": {"notes": ["With 2% less and more volume (steps of 0.02 in ln V), and the shape and atoms relaxed, in the same magnetic order, the pressure changes by +0.82 and −0.72 GPa, which is a bulk modulus of 38.5 GPa. Each 1% of volume changes a by 0.32%, b by 0.42% and c by 0.27%, and the angles too.", "The r²SCAN+U gap changes by −8 meV when squeezed and by +5 meV when stretched, so dE/d ln V is 0.32 eV and dE/dP is −8.4 meV per GPa.", "The least direct gap changes by −7 meV when squeezed and by +5 meV when stretched, so its dE/d ln V is 0.30 eV and its dE/dP is −7.9 meV per GPa.", "The integral of the spin density's size, which is 0.12 μB per atom, changes by 0.00% when squeezed and by −0.01% when stretched, so d ln m/d ln V is 0.00. The net moment doesn't change.", "A slope of under 1 eV in the volume is within the method's error, so even its sign is unsure.", "The remaining notes are on the crystal's structure and ground state.", "The magnetic order is undecided, since the lowest states are too close to rank with confidence."]}, "run_times": {"this_property": ["r²SCAN+U relaxation in a fixed cell, 7 runs (50 atoms, 84 k-points, spin-polarised): from 62 s (2 steps) to 4.2 min (6 steps) on 16 vCPUs (AMD EPYC), summing to 17 min.", "r²SCAN+U single point with band energies, 3 runs (50 atoms, 84 k-points, bands at 29 k-points, spin-polarised): 54 to 63 s each on 16 vCPUs (AMD EPYC), summing to 2.9 min.", "Together these used 5.4 vCPU-hours."]}}